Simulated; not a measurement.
{"formula": "ScVO4", "space_group": "I4_1/a", "property": "relaxed structure and formation energy", "method": {"name": "r²SCAN", "program": "dft", "known_error": "On oxides and halides in our tests, it missed measured formation enthalpies by 0.07 eV per atom and volumes by 1% on average. Its competing phases and elements may have used one too. Put on one zero, their energies agreed within 0.13 meV per atom in nine of ten, but about one magnetic run in fifty ended in another state."}, "notes": ["A learned potential took the relaxation's first steps, and DFT finished it. No distortion of lower symmetry was looked for, except any that an order of spins or orbitals brings, so the crystal may be unstable against one.", "The hull is built from a list of measured and predicted phases of these elements, in the same method. Most of those were relaxed by a learned potential and then loosely by DFT, which in a few left the potential's cell as it was.", "In our tests the cohesive energies of 22 transition metals missed by 0.4 eV per atom on average, and a compound carries its elements' errors in proportion.", "The formation energy is relative to hcp Sc (ferromagnetic in r²SCAN, unlike the real metal; the moments lower that metal by about 40 meV per Sc atom), bcc V and O₂ molecules.", "The relaxed crystal is itself among the listed phases, one from the Materials Project.", "In our tests on thirteen oxides of pentavalent V, the gap in r²SCAN was from 13% narrower than the measured one to 30% wider, and more often wider."], "structure": {"origin_choice": 2, "cell": {"a": 4.851, "c": 10.621}, "sites": [["Sc", "4a", 0, 0.25, 0.125], ["V", "4b", 0, 0.25, 0.625], ["O", "16f", 0.1617, 0.0111, 0.2928]], "relaxed_in": "r²SCAN", "before_relaxation": {"source": "a calculated one from the Open Quantum Materials Database", "space_group": "I4_1/a", "origin_choice": 2, "cell": {"a": 4.844, "c": 10.589}, "sites": [["Sc", "4a", 0, 0.25, 0.125], ["V", "4b", 0, 0.25, 0.625], ["O", "16f", 0.1672, 0.0125, 0.2914]]}}, "values": {"formation_energy_eV_per_atom": -3.114, "energy_above_hull_meV_per_atom": 24, "cohesive_energy_eV_per_atom": 6.46, "band_gap_eV": 2.77, "gap_is_direct": true, "least_direct_gap_eV": 2.77, "density_g_per_cm3": 4.25, "volume_Å3_per_atom": 10.41, "magnetic_order": "none", "dimensions_of_bonding": 3, "is_polar": false, "nearest_neighbours_Å": {"V–O": 1.73, "Sc–O": 2.19}, "neighbours": {"Sc": "8 O (4 at 2.19 and 4 at 2.27 Å) [ScO₈ triangular dodecahedron]", "V": "4 O at 1.73 Å [VO₄ tetrahedron, angles 105 to 119°]", "O": "1 V at 1.73 Å and 2 Sc at 2.19 and 2.27 Å"}, "shortest_distances_of_other_pairs_Å": {"Sc–V": 3.43, "Sc–Sc": 3.6, "V–V": 3.6}, "lowest_mixture_of_other_formulas": [{"formula": "ScV3O9", "space_group": "C2/c", "share_of_atoms": 0.722, "formation_energy_eV_per_atom": -2.786, "structure_is_from": "Alexandria"}, {"formula": "Sc2O3", "space_group": "Ia-3", "share_of_atoms": 0.278, "formation_energy_eV_per_atom": -3.857, "structure_is_from": "the Materials Project"}], "energy_above_that_mixture_meV_per_atom": -31}, "measured": ["Measured on ScVO4 (I41/amd): density 3600 kg/m³.", "Measured on ScVO4 (I41/amd): optical gap 3.49 eV (77 K, lowest band of the luminescence excitation spectrum).", "Measured on ScVO4 (I41/amd): volume 11.79 Å³/atom (296 K, diffraction)."], "notes_on_the_results": {"notes": ["Through its 8 O, Sc shares edges with 4 Sc, and corners with 8 V. Through its 4 O, V shares corners with 8 Sc.", "The crystal lies 24 meV per atom above another structure of this formula, a measured one (COD 4501809) in space group I4_1/amd. That structure has a formation energy of −3.138 eV per atom and 11.7 Å³ per atom, and is listed with 12 atoms in its primitive cell. On its own mesh of k-points, that structure's gap is 3.0 eV in r²SCAN.", "No moments survive from a start with parallel spins.", "The band gap is direct, at Γ."]}, "run_times": {"relaxation_and_ground_state": ["r²SCAN single point, 2 runs (12 atoms): 8 s (75 k-points, spin-polarised) and 9 s (288 k-points) on 4 vCPUs (AMD EPYC).", "r²SCAN relaxation (12 atoms, 75 k-points, 6 steps): 9 s on 4 vCPUs (AMD EPYC).", "r²SCAN single point with band energies, 2 runs (12 atoms, 75 k-points): 4 s (bands at 3 k-points) and 7 s (bands at 80 k-points) on 4 vCPUs (AMD EPYC).", "Together these used 2.5 vCPU-minutes."]}}